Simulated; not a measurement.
{"formula": "C3H7NS", "space_group": "P2_12_12_1", "property": "band gap under pressure", "method": {"name": "r²SCAN+rVV10, from cells of slightly less and more volume with the shape and atoms relaxed, at 0 K", "program": "dft", "known_error": "In our tests of r²SCAN on nine mostly stiff crystals without moments, the gap's dE/d ln V was on average 1.0 eV from the measured one and its dE/dP 7 meV per GPa, though a soft crystal's error per GPa can be many times that."}, "notes": ["Its molecules, chains or layers are only weakly bound to one another, so the modulus, and any slope per GPa, is rough.", "The remaining notes are on the crystal's structure and ground state.", "In a crystal of molecules, the gap in r²SCAN+rVV10 was typically 35 to 45% narrower than by G₀W₀ in our tests."], "caution": "Some of these results are doubtful; see the notes after them.", "structure": {"cell": {"a": 4.698, "b": 5.878, "c": 16.627}, "sites": [["C", "4a", 0.1416, 0.2269, 0.4128], ["C", "4a", 0.1586, 0.6498, 0.2049], ["C", "4a", 0.1731, 0.402, 0.0869], ["H", "4a", -0.0269, 0.653, 0.2447], ["H", "4a", 0.0605, 0.4009, 0.4169], ["H", "4a", 0.0801, 0.3779, 0.0272], ["H", "4a", 0.191, 0.1616, 0.4726], ["H", "4a", 0.1653, 0.7727, 0.8763], ["H", "4a", 0.1839, 0.4697, 0.7274], ["H", "4a", 0.2491, 0.8209, 0.2028], ["N", "4a", 0.0718, 0.5825, 0.1246], ["S", "4a", 0.0807, 0.7807, 0.6197]], "relaxed_in": "r²SCAN+rVV10", "starting_structure": "a measured one from the Crystallography Open Database"}, "values": {"gap_slope_with_pressure_meV_per_GPa": -83.7, "gap_slope_with_log_volume_eV": 0.9, "least_direct_gap_slope_with_log_volume_eV": 0.49, "hydrostatic_bulk_modulus_GPa": 10.8}, "ground_state": {"method": "r²SCAN+rVV10", "program": "dft", "energy_above_hull_meV_per_atom": 141, "band_gap_eV": 2.89, "magnetic_order": "none"}, "notes_on_the_results": {"notes": ["With 2% less and more volume (steps of 0.02 in ln V), and the shape and atoms relaxed, the pressure changes by +0.23 and −0.20 GPa, which is a bulk modulus of 10.8 GPa. Each 1% of volume changes a by 0.16%, b by 0.32% and c by 0.52%.", "The r²SCAN+rVV10 gap changes by −17 meV when squeezed and by +20 meV when stretched, so dE/d ln V is 0.90 eV and dE/dP is −83.7 meV per GPa.", "The least direct gap changes by −8 meV when squeezed and by +12 meV when stretched, so its dE/d ln V is 0.49 eV and its dE/dP is −45.3 meV per GPa.", "A slope of under 1 eV in the volume is within the method's error, so even its sign is unsure."]}, "run_times": {"this_property": ["r²SCAN+rVV10 relaxation in a fixed cell, 8 runs (48 atoms, 100 k-points): from 10 s (1 step) to 86 s (10 steps) on 16 vCPUs, summing to 5.5 min.", "r²SCAN+rVV10 single point with band energies, 3 runs (48 atoms, 24 k-points): from 11 s (bands at 38 k-points) to 20 s (bands at 41 k-points) on 16 vCPUs (Intel Xeon), summing to 46 s.", "Together these used 1.7 vCPU-hours."]}}